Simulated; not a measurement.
{"formula": "PtTeS", "space_group": "P3m1", "property": "plasma frequency and Fermi velocity", "method": {"name": "r²SCAN+rVV10", "program": "The DFT code and BoltzTraP2 26.3.1", "known_error": "In our tests on 28 metals, its plasma frequencies missed the measured ones by 13% in the median and were mostly too high, most of all in the magnets Fe and FeSn, at 1.7 and 2.6 times the measured."}, "notes": ["BoltzTraP2 interpolated the bands from 885 irreducible k-points. The sums over the Fermi surface are at 300 K, without spin–orbit coupling. The plasma frequency is Drude's, unscreened. All electrons are taken to have one mean free path λ, which isn't calculated. Correlations that make electrons heavier are left out."], "values": {"plasma_frequency_eV": 2.5, "rms_fermi_velocity_1e5_m_per_s": 4.62, "resistivity_times_mean_free_path_1e-16_ohm_m2": 39.6, "lowest_plasma_frequency_eV": 2.39, "highest_plasma_frequency_eV": 2.55, "resistivity_times_mean_free_path_along_best_axis_1e-16_ohm_m2": 39.4, "resistivity_times_mean_free_path_along_worst_axis_1e-16_ohm_m2": 40.0}, "structure": {"cell": {"a": 3.827, "c": 4.959}, "sites": [["Pt", "1a", 0, 0, 0], ["Te", "1b", "1/3", "2/3", 0.2857], ["S", "1c", "2/3", "1/3", 0.7638]], "relaxed_in": "r²SCAN+rVV10", "starting_structure": "a calculated one from the Alexandria database"}, "ground_state": {"method": "r²SCAN+rVV10", "program": "dft", "energy_above_hull_meV_per_atom": 54, "magnetic_order": "none"}, "notes_on_the_results": {"notes": ["The plasma frequency is 2.55 eV in the ab plane and 2.39 along c, with a root mean square of 2.50. On their own k-mesh, these sums have 0.23 states per eV and atom at the Fermi level.", "The resistivity times λ is 39.4 × 10⁻¹⁶ Ω m² in the ab plane and 40.0 along c, with a harmonic mean of 39.6."]}, "run_times": {"this_property": ["r²SCAN+rVV10 single point with band energies, 4 runs (3 atoms, 800 k-points): from 12 s (bands at 131 k-points) to 16 s (bands at 320 k-points) on 4 vCPUs (AMD EPYC), summing to 57 s.", "r²SCAN+rVV10 single point with band energies (3 atoms, 800 k-points, bands at 885 k-points): 7 s on 16 vCPUs (AMD EPYC).", "BoltzTraP2, band interpolation and Boltzmann transport, 3 runs (3 atoms, 3 bands): from 7 s (131 irreducible k-points) to 9 s (885 irreducible k-points) on 4 vCPUs (Intel Xeon), summing to 23 s.", "Together these used 7.2 vCPU-minutes."]}}